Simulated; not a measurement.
{"formula": "CsTmZnSe3", "space_group": "Cmcm", "property": "point defect", "of": {"defect": "Tm on Cs's site"}, "method": {"name": "r²SCAN+rVV10 supercell at one k-point, searched from several starting structures in PBEsol, corrected for its size, and set against HSE06's band edges, with the 4f electrons of Tm held in the core, as many as Tm³⁺ has", "program": "VASP 6.6.1, with our DFT code for the band edges and the permittivity, and pydefect 0.10.1 for the correction", "known_error": "This sort of defect wasn't checked systematically, but donors' levels deeper than 0.1 eV were 0.4 eV from measured ones on average, and anion vacancies' 0.6 eV; any level at which the 4f shell of Tm gains or loses an electron is missing, and so is any charge that needs one; formation energies were 0.5 eV off for Schottky and Frenkel pairs, nearly all in halides, and a like calculation of neutral oxygen vacancies was 0.8 eV off."}, "notes": ["Charges from +2 to −2 were calculated, in a supercell of 48 atoms whose images lie 10.0 Å apart. There, at one mean-value k-point, away from Γ, VASP relaxed 22 defect structures with PBEsol, and then, with r²SCAN+rVV10, the best at each charge that the defect held. A relaxation stops, often at its first step in the second functional, once it is predicted to gain under 4 meV more in the first or 8 meV in the second, and that gain is counted. One that runs out of steps may have up to 50 meV left. The size correction (after Kumagai and Oba) uses a static permittivity of 6.7 to 12.2 by axis.", "The competing phases have Tm only as trivalent, so a real phase with another valence could raise the defect's least cost.", "Each charge's spin was chosen at a k-point that splits degenerate levels, and in PBEsol unless another came close there, so a higher one may be the true one. Only the nearest neighbours are listed, so longer bonds may be left out. HSE06 often makes so wide a gap too narrow, by a few tenths of an eV or, in the widest, by over 2 eV, so levels may lie further from one edge or both than is given, and one just inside the true gap may be missed. The edges' error also passes into the formation energies of charged states, and of those with a shallow or localised carrier.", "The remaining notes are on the crystal's structure and ground state.", "Tm is calculated as trivalent, with its 4f electrons held in the core, so their moment and levels are left out. Its PAW file is pslibrary's, regenerated with an added f projector that was set by agreement with VASP.", "Tm's empty 4f level may really lie below the conduction band, and narrow the gap.", "The gap in r²SCAN+rVV10 is usually too narrow, unless a real 4f level lies inside it."], "values": {"host_band_gap_eV": 3.07, "stable_charges": [2, -1, -2], "further_charges_may_be_stable": true, "transition_levels": [{"charges": "+2/-1", "above_valence_band_eV": 2.19, "below_conduction_band_eV": 0.88}, {"charges": "-1/-2", "above_valence_band_eV": 2.71, "below_conduction_band_eV": 0.36}], "formation_energy_with_fermi_level_at_valence_band_top_eV": {"+2": -0.41, "+1": 1.81, "0": 4.25, "-1": 6.16, "-2": 8.87}, "formation_energy_with_fermi_level_in_mid_gap_eV": 2.66, "growth_for_these_energies": {"favours_the_defect": "most", "chemical_potentials_from_elements_at_0_K_eV": {"Tm": -3.01, "Cs": -2.0}, "in_equilibrium_with": ["elemental Zn", "solid ZnSe from the Materials Project", "solid CsTm₃Se₅ (structure by analogy)"]}, "opposite_growth": {"chemical_potentials_from_elements_at_0_K_eV": {"Tm": -5.45, "Cs": -2.06}, "in_equilibrium_with": ["solid Cs₂Se₃ from the Materials Project", "solid Cs₂ZnSe₂ (structure by analogy)", "solid Cs₂Zn₃Se₄ (structure by analogy)"], "adds_to_formation_energy_eV": 2.37}, "unpaired_electrons_outside_4f_shells": {"+2": 0, "-1": 1, "-2": 0}, "capture_of_a_carrier": {"charge_before": -1, "captures": "hole", "zero_phonon_line_eV": 1.92, "relaxation_energy_eV": 1.13, "mean_phonon_energy_meV": null, "huang_rhys_factor": null, "classical_barrier_to_nonradiative_capture_eV": null, "emission_peak_if_radiative_eV": 0.79, "emission_width_at_300_K_eV": 0.57}}, "structure": {"cell": {"a": 4.08, "b": 15.806, "c": 10.761}, "sites": [["Cs", "4c", 0, 0.2583, 0.25], ["Tm", "4a", 0, 0, 0], ["Zn", "4c", 0, 0.5407, 0.25], ["Se", "4c", 0, 0.946, 0.25], ["Se", "8f", 0, 0.3822, 0.5556]], "relaxed_in": "r²SCAN+rVV10", "starting_structure": "a measured one from the Crystallography Open Database"}, "ground_state": {"method": "r²SCAN+rVV10", "program": "our DFT code", "energy_above_hull_meV_per_atom": 0, "magnetic_order_without_4f_moments": "none"}, "notes_on_the_results": {"notes": ["Aligned by the mean electrostatic potential, HSE06's valence-band top lies 0.29 eV below r²SCAN+rVV10's, and its conduction-band bottom 0.19 eV above r²SCAN+rVV10's, whose gap is 2.59 eV with the supercell's settings. The 4f electrons of Tm are held in the core, so any band edge, level or trapping that they would bring is left out. Unless it is said below, a deep level stays put while those edges move, so its depth changes by that edge's shift.", "The level (+2/−1) takes more than one electron at once (negative U), and there the charge +1 lies 0.03 eV higher and 0 lies 0.27 eV higher.", "At a charge of +2, it has 5 Se at 2.78 to 2.90 Å and 2 Zn at 2.93 to 2.97 Å, where Cs had 8 Se at 3.60 to 3.83 Å, 2 Zn at 4.00 Å and 2 Cs at 4.08 Å (of which 2 Cs are now 4.42 to 4.54 Å away and 4 Se are now 5.02 to 5.22 Å away), and lies 1.9 Å off the site. At a charge of −1, with one unpaired electron and 60% of the atoms' spin on one Zn and two Tm, it has 5 Se at 2.74 to 2.91 Å and 2 Zn at 3.17 to 3.53 Å, where Cs had 8 Se at 3.60 to 3.83 Å, 2 Zn at 4.00 Å and 2 Cs at 4.08 Å (of which 2 Cs are now 4.30 to 4.37 Å away and 3 Se are now 4.46 to 4.73 Å away), and lies 1.2 Å off the site, and one Se atom has moved 1.8 Å towards the defect's site. At a charge of −2, it has 5 Se at 2.67 to 2.90 Å and 2 Zn at 3.16 to 3.58 Å, where Cs had 8 Se at 3.60 to 3.83 Å, 2 Zn at 4.00 Å and 2 Cs at 4.08 Å (of which 2 Cs are now 4.30 to 4.33 Å away and 3 Se are now 4.52 to 4.79 Å away), and lies 1.2 Å off the site, and one Se atom has moved 1.9 Å towards the defect's site.", "At a charge of −1 the defect can capture a hole from the valence-band top, which frees 1.92 eV. The atoms then rearrange, by 25.8 amu^½ Å in mass-weighted distance, and give 1.13 eV to phonons, so the emission peaks at 0.79 eV. Of that relaxation, 0.16 eV is the correction for the cell's size, mostly for the ions' polarisation beyond it. The motion and its forces are only those within the cell. An atom moves by 1.5 Å or more, so that distance is too long if a like site lies nearer. By the forces that set off that motion, the phonons' mean energy is 13 meV, and so the Huang–Rhys factor is 85. That makes the band 0.29 eV wide at half its height in the cold, and 0.57 eV at 300 K. The two states' parabolas cross 0.14 eV up, which is the classical barrier to capture without light. Any error in HSE06's gap passes into these energies. This capture is at the level (0/−1), 1.92 eV above the valence-band top and 1.15 eV below the conduction-band bottom. That isn't among the levels above, since the state at a charge of 0 misses being stable by 0.27 eV where it comes nearest. In that state, with two unpaired electrons and 74% of the atoms' spin on three Tm, it has 5 Se at 2.84 to 2.87 Å, 2 Zn at 2.85 to 2.89 Å and 2 Tm at 3.40 Å, where Cs had 8 Se at 3.60 to 3.83 Å, 2 Zn at 4.00 Å and 2 Cs at 4.08 Å (of which 2 Cs are now 4.48 to 4.58 Å away and 4 Se are now 5.19 to 5.41 Å away), and lies 2.1 Å off the site. One pair of parabolas doesn't describe so long a move, so the phonons' energy, the Huang–Rhys factor and the barrier can't be trusted. This isn't the light of a transition within Tm's own d or f shells, which wasn't calculated. In our tests in GaN, this method's emission peaks were 0.15 to 0.9 eV too low.", "With the Fermi level less than 0.20 eV above the valence-band top its energy is below zero, so it would form until it had pushed the Fermi level back."]}, "run_times": {"this_property": ["Our DFT code, r²SCAN single point, 2 runs (12 atoms): 14 s (48 k-points) and 20 s (120 k-points) on 4 vCPUs (Intel Xeon).", "Our DFT code, r²SCAN single point with band energies (12 atoms, 48 k-points, bands at 52 k-points): 13 s on 16 vCPUs (Intel Xeon).", "Our DFT code, r²SCAN single point with band energies, 2 runs (12 atoms): 13 s (48 k-points, bands at 8 k-points) and 27 s (81 k-points, bands at 4 k-points) on 4 vCPUs (Intel Xeon).", "Our DFT code, HSE06 single point with band energies (12 atoms, 48 k-points, bands at 1 k-point): 2.8 min on 16 vCPUs (Intel Xeon).", "Our DFT code, r²SCAN DFPT Γ-point phonons, permittivity and Born charges with their ground state (12 atoms, 81 k-points, 768-point k-mesh for the field's response in a reduced basis): 26 min on 16 vCPUs (Intel Xeon).", "pydefect, finite-size charge corrections, 21 runs: 2 to 4 s each on 4 vCPUs, summing to 59 s.", "Its runs, timed or not, include those on the perfect crystal, and any on an element, but not those behind its hull of competing phases."]}}